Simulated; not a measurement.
{"material": "amorphous Y₇₉Al₁₆La₅ oxide", "nominal_atomic_percent": {"Al": 6.4, "La": 2.0, "O": 60.0, "Y": 31.6}, "how_its_cells_were_made": "The learned potential PET-MAD-S 1.6 cooled 6 melts of about 100 atoms (starting temperature 3400 to 4100 K) at 74 to 240 K/ps, with its pressure corrected to DFT's, to 45% of their starting temperature, and then to 300 K in a few ps. VASP, in r²SCAN+rVV10 without spin, then relaxed each glass's atoms and volume at 0 K. Springs kept the hot anions from pairing. So fast a quench leaves more disorder than a real glass has, and the composition may really crystallise or unmix.", "cells": 6, "density": {"method": "The volume that VASP's r²SCAN+rVV10 gave after the learned potential's quench.", "known_error": "It was 4% from the measured density (root mean square) in 45 oxide glasses and dense films.", "g_per_cm3": 4.97}, "thermal_conductivity": {"method": "Calculated by the harmonic theory of Allen and Feldman, in r²SCAN+rVV10 without spin, by our plane-wave PAW DFT code. That relaxed each cell's atoms again at its volume, to 0.003 eV/Å, and found its force constants by perturbation theory, at 500 eV and Γ. They were interpolated to 4×4×4 wavevectors, with the long-ranged forces of the Born charges. A mode's diffusivity sums its couplings to the others by the heat flux, and we gave that sum's delta function a Gaussian's standard deviation of 1 meV, which is four spacings of the lower half of the modes. The modes have Bose–Einstein statistics, and the structure is frozen at every temperature. Anharmonicity, the long free paths of sound waves, any electrons' heat and a film's interfaces are left out.", "known_error": "It usually reads low, and it failed its check on films. For about 55 bulk oxide glasses at room temperature, it gave a median 0.8 of the measured value, and 0.65 to 1.1 for eight in ten. About a quarter of those were measured as diffusivities, which we multiplied by our own heat capacities. For 19 oxide and nitride films the median was 0.8 too, but that range was 0.5 to 1.6, and it predicted the changes between one laboratory's films no better than assuming none. In–Zn and In–Ga–Zn oxides read 0.45 to 0.75, and no oxide of Hf or Zr could be checked. Other temperatures are nearly unchecked, and the cold values can be much lower still, as Si₃N₄'s was at 100 K.", "numerical_tests": "In tests on three to fourteen oxide cells each, other k-points, a higher cutoff or HSE06 moved the value at 300 K by under 2%. Twice the atoms moved Al₂O₃'s by 2%, and SiO₂'s by −1 ± 8%. VASP's force constants, with our own sum, agreed within 3% in two cells.", "cautions": ["Some of these results are doubtful; see the notes after them."], "at_300_k_w_per_m_k": 0.891, "its_standard_error_over_the_cells": 0.01, "by_cell_at_300_k_w_per_m_k": {"1": 0.879, "2": 0.959, "3": 0.861, "4": 0.868, "5": 0.9, "6": 0.877}, "thermal_diffusivity_at_300_k_mm2_per_s": 0.386, "by_temperature_w_per_m_k": {"100 K": 0.477, "150 K": 0.651, "200 K": 0.765, "250 K": 0.84, "300 K": 0.891, "400 K": 0.95, "500 K": 0.981, "600 K": 1.0}, "notes_on_the_results": {"cautions": ["In cells 1, 3 and 5, some interpolated modes away from Γ are imaginary, and are left out."]}}, "minimum_thermal_conductivity": {"method": "Cahill and Pohl's formula, for comparison, with the speeds of sound from Voigt's averages of VASP's r²SCAN+rVV10 elastic constants. For those a learned potential proposed how the ions follow a strain.", "known_error": "For about 75 oxides and nitrides, the value at 300 K was a median 1.0 times the measured one, and 0.7 to 1.6 for eight in ten. Such cells' Young's moduli average about a fifth under the measured ones, so the speeds are probably a tenth low.", "longitudinal_and_transverse_speeds_km_per_s": [5.63, 2.91], "at_300_k_w_per_m_k": 0.96, "at_high_temperature_w_per_m_k": 1.1}, "thermodynamics": {"method": "Our harmonic sums over the same r²SCAN+rVV10 modes of our DFT code, at constant volume.", "known_error": "They weren't checked against measurements. They leave out anharmonicity, expansion, the glass transition and the configurational entropy.", "heat_capacity_j_per_g_k": {"100 K": 0.194, "150 K": 0.297, "200 K": 0.373, "250 K": 0.426, "300 K": 0.464, "400 K": 0.51, "500 K": 0.536, "600 K": 0.551}, "vibrational_entropy_at_300_k_j_per_k_and_mole_of_atoms": 20.7, "zero_point_energy_mev_per_atom": 63.0}, "vibrations": {"method": "Our sums over the same harmonic r²SCAN+rVV10 modes and Allen–Feldman diffusivities of our DFT code, with the cells pooled. A participation ratio is 1 where all atoms share a mode's energy equally.", "known_error": "They weren't checked against measurements. In four cells of various glasses, VASP's wavenumbers agreed within about 5 cm⁻¹ (root mean square). So small a cell describes the lowest band poorly, and overstates a localised mode's participation ratio.", "columns": ["per cent of the modes", "their mean diffusivity in mm²/s", "per cent of the conductivity at 300 K", "their mean participation ratio at Γ", "per cent of the infrared intensity at Γ, by the Born charges of every cell"], "by_wavenumber_per_cm": {"0 to 50": [1.4, 1.191, 5.5, 0.13, 0.2], "50 to 100": [6.5, 0.631, 13.4, 0.26, 1.3], "100 to 150": [10.2, 0.534, 17.4, 0.3, 2.4], "150 to 200": [10.1, 0.474, 14.9, 0.35, 4.6], "200 to 250": [9.7, 0.383, 11.1, 0.41, 9.0], "250 to 300": [9.5, 0.311, 8.5, 0.44, 15.3], "300 to 350": [9.2, 0.281, 7.0, 0.4, 17.3], "350 to 400": [8.8, 0.289, 6.5, 0.37, 13.2], "400 to 450": [8.1, 0.283, 5.4, 0.34, 11.4], "450 to 500": [6.5, 0.264, 3.7, 0.34, 7.4], "500 to 550": [4.8, 0.277, 2.6, 0.32, 3.4], "550 to 600": [4.6, 0.257, 2.2, 0.26, 2.5], "600 to 650": [2.9, 0.194, 0.9, 0.15, 1.7], "650 to 700": [1.8, 0.1, 0.3, 0.1, 2.4], "700 to 750": [2.4, 0.088, 0.3, 0.08, 2.6], "750 to 800": [1.9, 0.1, 0.2, 0.07, 2.7], "800 to 850": [1.0, 0.094, 0.1, 0.04, 2.0], "850 to 900": [0.3, 0.069, 0.0, 0.04, 0.4], "900 to 950": [0.1, 0.02, 0.0, 0.02, 0.2]}}, "dielectric_response": {"method": "Perturbation theory in r²SCAN+rVV10 by our DFT code, on a shifted 2×2×2 mesh, with the ions' part from the harmonic modes at Γ. One soft mode can dominate that part in a cell, so these are medians over every cell.", "known_error": "These weren't themselves checked against measurements. In 356 oxide cells both constants were a median 2% above those of a method in VASP, whose static constant erred by about 25% against measured oxides. That one was 1.6 to 1.8 times too high for five of nine films with much La or Zr, and only 0.4 to 0.6 of the four highest measured constants, those of Nb₂O₅, SrTa₂O₆, LaLuO₃ and a bismuth borate.", "electronic_dielectric_constant": 3.8, "static_dielectric_constant": 18.8, "mean_born_charges_e": {"Al": 2.65, "La": 4.02, "O": -2.35, "Y": 3.67}}, "notes_on_the_results": {"remarks": ["1 of the 6 melts showed Bragg peaks at first, and ended amorphous only when cooled again, faster."]}, "run_times": ["r²SCAN+rVV10 relaxation, perturbation theory with a field and Allen–Feldman sums in our DFT code, 6 runs (100 atoms): 521 to 709 s each on 16 vCPUs (AMD EPYC)."]}